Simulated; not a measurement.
{"formula": "Cs2AgInCl6", "space_group": "Fm-3m", "property": "the gap in a hybrid whose share of exact exchange follows the crystal's screening", "method": {"name": "a dielectric-dependent hybrid, starting from the crystal as relaxed in r²SCAN+rVV10", "program": "dft", "run_in": "DD-r²SCANH with spin–orbit coupling", "in_general": "DD-r²SCANH is r²SCAN with a share 1/ε∞ of exact exchange at every range. Elements beyond Ni bring spin–orbit coupling, except beside some lanthanides. Zero-point motion, narrowing wide gaps by up to 1 eV, is omitted. Allowing for both, over 39 solids (Riemelmoser et al., 2026, Nat. Commun. 17, 8323) its mean error was 0.1 eV for gaps under 4.5 eV and 0.4 above. HSE06 rivals it only below 2 eV. The DFT code gives the permittivity and the levels, and our own scripts find the band edges among them.", "caveats": ["This hybrid has no fitted number, but its authors chose r²SCAN as its base by agreement with measured band gaps, and this crystal may have been among those compared."]}, "notes": ["That share is the inverse of the electronic permittivity, which by perturbation theory in r²SCAN is 3.44."], "values": {"band_gap_by_DD-r²SCANH_in_eV": 3.79, "excess_of_the_least_direct_gap_over_the_band_gap_by_DD-r²SCANH_in_eV": 0, "electronic_permittivity_by_r²SCAN": 3.44}, "structure": {"cell": {"a": 10.423}, "sites": [["Cs", "8c", 0.25, 0.25, 0.25], ["Ag", "4a", 0, 0, 0], ["In", "4b", 0.5, 0.5, 0.5], ["Cl", "24e", 0.2576, 0, 0]], "relaxed_in": "r²SCAN+rVV10", "starting_structure": "a measured one from the Crystallography Open Database"}, "notes_on_the_results": {"notes": ["The DFT code calculated the crystal as relaxed in r²SCAN+rVV10, with no atom moved, in the dielectric-dependent hybrid DD-r²SCANH, which here is r²SCAN with 29.1% exact exchange at every range.", "Band gap in DD-r²SCANH, with spin–orbit coupling: 3.79 eV, direct, at Γ. Without the coupling the band gap is 3.80 eV."]}, "run_times": {"this_calculation": ["r²SCAN DFPT permittivity and Born charges with their ground state (10 atoms, 4×4×4 k-mesh, 4×4×4 k-mesh for the density and further k-points of its own for the field's response): 37 s on 4 vCPUs (Intel Xeon).", "r²SCAN-based global hybrid single point with band energies (10 atoms, 3×3×3 k-mesh, bands at 2 k-points): 17 s on 16 vCPUs (AMD EPYC).", "r²SCAN+SOC single point with band energies (10 atoms, 3×3×3 k-mesh, with a search for the band edges over many further k-points): 12 s on 16 vCPUs (Intel Xeon).", "r²SCAN-based global hybrid+SOC single point (10 atoms, 3×3×3 k-mesh): 57 s on 16 vCPUs (AMD EPYC).", "Together these used 25 vCPU-minutes."]}}